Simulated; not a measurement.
{"formula": "MgVFe4", "space_group": "F-43m", "property": "magnetic ground state among collinear orders", "method": {"name": "r²SCAN", "program": "dft", "known_error": "On metals of V to Ni other than oxides and halides in our tests, it told rightly whether a magnet has a net moment or is an antiferromagnet in 82 of 96, made strong magnets' net moments 14% too large on average, and gave moments to 13 of 22 that have no magnetic order. Its competing phases and elements may have used any of our builds. Put on one zero, their energies agreed within 0.13 meV per atom in nine of ten, but about one magnetic run in fifty ended in another state."}, "notes": ["The moments are spins alone, and a site's is that within a sphere whose radius is about 0.4 of its atom's shortest bond.", "Moments that are too large can reverse the polarisation's sign, as they do in iron.", "r²SCAN puts the magnetic metals Cr, Fe and Co too low in energy beside many of their compounds, so one that has been made can seem unstable, most of all where that element is among its competing phases.", "In our tests r²SCAN made most magnetic metals' net moments too large, a few by over half. A weak moment can be several times too large, and even a large one may not be real."], "caution": "Some of these results are doubtful; see the notes after them.", "values": {"magnetic_order": "ferrimagnetic", "kind_of_order_is_decided_in_this_method": true, "net_moment_μB_per_formula_unit": 6.97, "magnetisation_T": 1.01, "site_moments_μB": {"Mg": -0.13, "V": -2.42, "Fe": 2.59}, "spin_polarisation_at_fermi_level_percent": -1, "list_of_orders": [{"order": "the ground state's order (spins opposed in none of the Fe–Fe pairs at 2.41 Å, none at 2.44 Å and all of the Fe–V pairs at 2.84 Å)", "energy_meV_per_magnetic_atom": 0}, {"order": "spins opposed in half of the Fe–Fe pairs at 2.41 Å, none at 2.44 Å and 3/4 of the Fe–V pairs at 2.84 Å (1.9 μB on V)", "energy_meV_per_magnetic_atom": 180}, {"order": "spins opposed in none of the Fe–Fe pairs at 2.41 Å, 2/3 at 2.44 Å and 2/3 of the Fe–V pairs at 2.84 Å (1.9 μB on V)", "energy_meV_per_magnetic_atom": 230}]}, "structure": {"cell": {"a": 6.852}, "sites": [["Mg", "4a", 0, 0, 0], ["V", "4c", 0.25, 0.25, 0.25], ["Fe", "16e", 0.6258, 0.6258, 0.6258]], "relaxed_in": "r²SCAN", "starting_structure": "a calculated one from the Alexandria database"}, "ground_state": {"method": "r²SCAN", "program": "dft", "energy_above_hull_meV_per_atom": 116}, "notes_on_the_results": {"notes": ["By their coarse meshes of k-points, the list's energies can be several meV off.", "The polarisation is averaged over about 0.1 eV, and is negative since it favours the minority spin.", "Spins are parallel out to 2.44 Å, and opposed in all of the Fe–V pairs at 2.84 Å.", "This is the lowest state found from 12 collinear starts. The list's distances and energies, per V or Fe atom, are from rougher runs with fewer k-points, on the structure relaxed from parallel spins. Some spins of a parallel start turned over by themselves, so there is no relaxed parallel state to compare with. The list leaves out further states, from +251 up."]}}